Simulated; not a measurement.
{"formula": "WMoSe2S2", "space_group": "P-6m2", "property": "band gap under pressure", "method": {"name": "r²SCAN+rVV10, from cells of slightly less and more volume with the shape and atoms relaxed, at 0 K", "program": "dft", "known_error": "In our tests of r²SCAN on nine mostly stiff crystals without moments, the gap's dE/d ln V was on average 1.0 eV from the measured one and its dE/dP 7 meV per GPa, though a soft crystal's error per GPa can be many times that."}, "notes": ["Its molecules, chains or layers are only weakly bound to one another, so the modulus, and any slope per GPa, is rough.", "The slopes leave out spin–orbit coupling, which can change them."], "caution": "Some of these results are doubtful; see the notes after them.", "structure": {"cell": {"a": 3.232, "c": 12.814}, "sites": [["W", "1a", 0, 0, 0], ["Mo", "1d", "1/3", "2/3", 0.5], ["Se", "2g", 0, 0, 0.3687], ["S", "2h", "1/3", "2/3", 0.1204]], "relaxed_in": "r²SCAN+rVV10", "starting_structure": "a calculated one from the Alexandria database"}, "values": {"gap_slope_with_pressure_meV_per_GPa": null, "gap_slope_with_log_volume_eV": null, "least_direct_gap_slope_with_log_volume_eV": -1.38, "hydrostatic_bulk_modulus_GPa": 40.3}, "ground_state": {"method": "r²SCAN+rVV10", "program": "dft", "energy_above_hull_meV_per_atom": 13, "band_gap_eV": 0.91, "band_gap_with_spin_orbit_eV": 0.87, "magnetic_order": "none"}, "notes_on_the_results": {"notes": ["With 2% less and more volume (steps of 0.02 in ln V), and the shape and atoms relaxed, the pressure changes by +0.92 and −0.69 GPa, which is a bulk modulus of 40.3 GPa. Each 1% of volume changes a by 0.12% and c by 0.76%.", "The r²SCAN+rVV10 gap changes by −21 meV when squeezed and by +13 meV when stretched. Those make no single slope. The squeezed side alone gives a dE/d ln V of 1.05 eV and the stretched side 0.63, and neither counts as a result.", "The least direct gap changes by +27 meV when squeezed and by −29 meV when stretched, so its dE/d ln V is −1.38 eV and its dE/dP is 34.2 meV per GPa.", "The remaining notes are on the crystal's structure and ground state.", "At its size, the gap in r²SCAN+rVV10 is typically 20 to 40% too narrow, by our tests, and can be under half the real one."]}, "run_times": {"this_property": ["r²SCAN+rVV10 relaxation in a fixed cell, 7 runs (6 atoms, 432 k-points): from 16 s (1 step) to 32 s (4 steps) on 4 vCPUs (Intel Xeon), summing to 2.5 min.", "r²SCAN+rVV10 single point with band energies, 3 runs (6 atoms, 300 k-points, bands at 45 k-points): 15 s each on 4 vCPUs (Intel Xeon), summing to 45 s.", "Together these used 13 vCPU-minutes."]}}